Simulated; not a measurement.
{"formula": "NaScO2", "space_group": "R-3m", "property": "refractive index and optical absorption", "method": {"name": "r²SCAN by independent particles, moved to HSE06's gap, without excitons, local fields, phonons or spin–orbit coupling", "program": "dft", "known_error": "In our tests on 54 crystals with direct gaps over 1.2 eV, it missed the refractive index measured below the gap by 3% on average, while Abbe numbers were about a quarter too high, and absorption near the edge was often only half the measured."}, "notes": ["Coordinates of k are in the reciprocal axes of the conventional cell.", "The remaining notes are on the crystal's structure and ground state.", "The gap in r²SCAN is typically 20 to 30% too narrow, by our tests."], "caution": "The crystal's structure or ground state is in some doubt; see the notes after the results.", "structure": {"cell": {"a": 3.156, "c": 16.187}, "sites": [["Na", "3a", 0, 0, 0], ["Sc", "3b", 0, 0, 0.5], ["O", "6c", 0, 0, 0.2349]], "relaxed_in": "r²SCAN", "starting_structure": "a measured one from the Crystallography Open Database"}, "values": {"refractive_index_at_long_wavelengths": 1.84, "electronic_permittivity": 3.37, "refractive_index_at_589_nm": 1.87, "refractive_index_at_589_nm_by_polarisation": {"across c": 1.9, "along c": 1.79}, "birefringence_at_long_wavelengths": 0.105, "birefringence_at_589_nm": 0.113, "abbe_number": 41, "onset_of_direct_absorption_at_1_per_μm_eV": 6.54, "onset_above_band_gap_eV": 0.71, "onset_of_direct_absorption_at_10_per_μm_eV": 6.56, "direct_absorption_at_589_nm_per_μm": 0, "efficiency_of_an_ideal_solar_cell_0.5_μm_thick_by_direct_absorption_percent": 0.0}, "ground_state": {"method": "r²SCAN", "program": "dft", "energy_above_hull_meV_per_atom": 0, "magnetic_order": "none"}, "notes_on_the_results": {"notes": ["Every transition is moved up by 1.29 eV, which makes the least direct gap 6.54 eV, as in HSE06. The band gap in HSE06 is 5.83 eV, and without phonons nothing is absorbed between the two.", "The transition across r²SCAN's least direct gap, at a point near k = (0, 0.38, 1.23), is weak: its Kane energy 2|p|²/m is 0.88 eV, as a mean over polarisations (0.49 across c and 1.7 along c). The first transition at that point whose mean Kane energy is 1 eV or more lies 0.17 eV higher. But absorption is strong just above that gap, so the transition across the least direct gap doesn't describe the edge.", "Up to 14 eV, the mean ε₂, smoothed, has peaks of 6.5 at 7.0 eV, 5.0 at 8.8 eV and 8.0 at 10.5 eV.", "The onsets share the error of HSE06's gap. In our tests on crystals other than halides to which it gave 4 to 6 eV, HSE06 missed 14 measured band gaps by 0.4 eV on average, nearly always too narrow, and 28 edges of absorption by as much, either way.", "The remaining notes are on the crystal's structure and ground state.", "Learned potentials relaxed some other structures of this formula and put them higher, and DFT didn't calculate them, so one may still be lower."]}, "run_times": {"this_property": ["HSE06 single point with band energies (4 atoms, 108 k-points, bands at 4 k-points): 5 s on 16 vCPUs (AMD EPYC).", "r²SCAN single point with independent-particle optics, 2 runs (4 atoms, 432 k-points): 4 s (1 k-point for the optics, 13 empty bands) and 31 s (17 empty bands) on 4 vCPUs (AMD EPYC).", "Together these used 3.7 vCPU-minutes."]}}